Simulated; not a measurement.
{"formula": "TaIr3Ga2", "space_group": "P4/mmm", "property": "plasma frequency and Fermi velocity", "method": {"name": "r²SCAN", "program": "The DFT code and BoltzTraP2 26.3.1", "known_error": "In our tests on 28 metals, its plasma frequencies missed the measured ones by 13% in the median and were mostly too high, most of all in the magnets Fe and FeSn, at 1.7 and 2.6 times the measured."}, "notes": ["BoltzTraP2 interpolated the bands from 1380 irreducible k-points. The sums over the Fermi surface are at 300 K, without spin–orbit coupling. The plasma frequency is Drude's, unscreened. All electrons are taken to have one mean free path λ, which isn't calculated. Correlations that make electrons heavier are left out."], "values": {"plasma_frequency_eV": 6.0, "rms_fermi_velocity_1e5_m_per_s": 8.7, "resistivity_times_mean_free_path_1e-16_ohm_m2": 12.3, "lowest_plasma_frequency_eV": 5.93, "highest_plasma_frequency_eV": 6.04, "resistivity_times_mean_free_path_along_best_axis_1e-16_ohm_m2": 11.5, "resistivity_times_mean_free_path_along_worst_axis_1e-16_ohm_m2": 14.4}, "structure": {"cell": {"a": 2.917, "c": 10.178}, "sites": [["Ta", "1a", 0, 0, 0], ["Ir", "1d", 0.5, 0.5, 0.5], ["Ir", "2h", 0.5, 0.5, 0.1875], ["Ga", "2g", 0, 0, 0.3424]], "relaxed_in": "r²SCAN", "starting_structure": "a calculated one from the Alexandria database"}, "ground_state": {"method": "r²SCAN", "program": "dft", "energy_above_hull_meV_per_atom": 50, "magnetic_order": "none"}, "notes_on_the_results": {"notes": ["The plasma frequency is 6.04 eV in the ab plane and 5.93 along c, with a root mean square of 6.00. On their own k-mesh, these sums have 0.26 states per eV and atom at the Fermi level.", "The resistivity times λ is 11.5 × 10⁻¹⁶ Ω m² in the ab plane and 14.4 along c, with a harmonic mean of 12.3."]}, "run_times": {"this_property": ["r²SCAN single point with band energies, 5 runs (6 atoms, 484 k-points): from 9 s (bands at 98 k-points) to 20 s (bands at 320 k-points) on 4 vCPUs, summing to 72 s.", "r²SCAN single point with band energies, 2 runs (6 atoms, 484 k-points): 8 s (bands at 546 k-points) and 12 s (bands at 1,380 k-points) on 16 vCPUs (AMD EPYC).", "BoltzTraP2, band interpolation and Boltzmann transport, 4 runs (6 atoms, 7 bands): from 10 s (98 irreducible k-points) to 24 s (1,380 irreducible k-points) on 4 vCPUs (AMD EPYC), summing to 58 s.", "Together these used 14 vCPU-minutes."]}}